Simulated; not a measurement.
{"formula": "SrHfO3", "space_group": "Pm-3m", "property": "point defect", "of": {"defect": "Hf vacancy"}, "method": {"name": "r²SCAN supercell at one k-point, searched from several starting structures in PBEsol, corrected for its size, and set against HSE06's band edges", "program": "VASP 6.6.1, with our DFT code for the band edges and the permittivity, and pydefect 0.10.1 for the correction", "known_error": "This sort of defect wasn't checked systematically, but donors' levels deeper than 0.1 eV were 0.4 eV from measured ones on average, and anion vacancies' 0.6 eV; formation energies were 0.5 eV off for Schottky and Frenkel pairs, nearly all in halides, and a like calculation of neutral oxygen vacancies was 0.8 eV off."}, "notes": ["The band edges are HSE06's, by our DFT code, 5.4 eV apart. Aligned by the mean electrostatic potential, HSE06's valence-band top lies 0.70 eV below r²SCAN's, and its conduction-band bottom 0.34 eV above r²SCAN's, whose gap is 4.32 eV with the supercell's settings. These values leave out spin–orbit coupling, which narrows the ground state's gap by 0.09 eV. Unless it is said below, a deep level stays put while those edges move, so its depth changes by that edge's shift.", "The remaining notes are on the crystal's structure and ground state.", "The gap in r²SCAN is typically 20 to 30% too narrow, by our tests."], "caution": "Some of these results are doubtful; see the notes after them.", "values": {"stable_charges": null, "transition_levels": null, "formation_energy_with_fermi_level_at_valence_band_top_eV": null, "formation_energy_with_fermi_level_in_mid_gap_eV": null}, "structure": {"cell": {"a": 4.118}, "sites": [["Sr", "1a", 0, 0, 0], ["Hf", "1b", 0.5, 0.5, 0.5], ["O", "3c", 0, 0.5, 0.5]], "relaxed_in": "r²SCAN", "starting_structure": "a calculated one from the Materials Project"}, "ground_state": {"method": "r²SCAN", "program": "our DFT code", "energy_above_hull_meV_per_atom": 39, "magnetic_order": "none"}, "notes_on_the_results": {"notes": ["Charges from +2 to −4 were calculated, in a supercell of 60 atoms whose images lie 10.1 Å apart. There, at one mean-value k-point, away from Γ, VASP relaxed seven defect structures with PBEsol, and then, with r²SCAN, the best at each charge that the defect held. A relaxation stops, often at its first step in the second functional, once it is predicted to gain under 4 meV more in the first or 8 meV in the second, and that gain is counted. One that runs out of steps may have up to 50 meV left. The size correction (after Kumagai and Oba) uses a static permittivity taken as over 200. In our DFT code's perturbation theory with r²SCAN a polar vibration is too near zero in frequency to fix the permittivity, and that vibration is taken as real and very soft.", "The defect's levels aren't settled, since at a charge of −2 and −4 the whole cell rearranged. Started from the same rearrangement, the perfect supercell falls by 1.55 eV in PBEsol, so at the search's rough settings the crystal itself isn't stable.", "These further numbers aren't settled. States at a charge of −2 and −4 aren't counted, since the whole cell rearranged. If they are counted, then by r²SCAN's own states, at −2 and −4, (−2/−4) lies 0.78 eV above the valence-band top. A rearranged cell's energy may include the 1.55 eV that the perfect supercell gains too. The formation energy in mid-gap is then −0.31 eV, under the conditions of growth that favour the defect most.", "The remaining notes are on the crystal's structure and ground state.", "The crystal lies 39 meV per atom above another structure of this formula, one from the Materials Project in space group Pnma."]}, "run_times": {"this_property": ["Our DFT code, r²SCAN single point (5 atoms, 128 k-points): 7 s on 4 vCPUs (AMD EPYC).", "Our DFT code, HSE06 single point with band energies (5 atoms, 5×5×5 k-mesh, bands at 1 k-point): 12 s on 16 vCPUs (AMD EPYC).", "Our DFT code, r²SCAN single point with band energies (5 atoms, 256 k-points, bands at 4 k-points): 5 s on 4 vCPUs (AMD EPYC).", "Our DFT code, r²SCAN DFPT Γ-point phonons, permittivity and Born charges with their ground state (5 atoms, 128 k-points, further k-points of its own for the field's response): 21 s on 4 vCPUs (AMD EPYC).", "pydefect, finite-size charge corrections, 8 runs: 2 s each on 4 vCPUs (Intel Xeon), summing to 16 s.", "Its runs, timed or not, include those on the perfect crystal, and any on an element, but not those behind its hull of competing phases."]}}